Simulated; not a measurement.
{"formula": "Pr2Br5", "space_group": "P2_1/m", "property": "dielectric response", "method": {"name": "r²SCAN+rVV10 finite displacements for the vibrations and the Born charges, by forces and Berry phases, and PBEsol perturbation theory for the electronic permittivity, at 0 K, in its magnetic order", "program": "our DFT code", "known_error": "In our tests on magnetic insulators, nearly all with a U, PBEsol's electronic permittivity on its own structures was typically 17% above the measured one (17 crystals, whose mean errors ran from 5 to 40%), and in CrN, where it stood in as it does here, both permittivities were about 35% above those of one measured film, but no tested crystal had 4f in the core."}, "notes": ["The indices and the reflectance, at normal incidence, hold well below the gap and above the vibrations, and the polarisability is by Clausius and Mossotti's relation. A single permittivity is a mean over directions, and the single index and the reflectance follow from the mean electronic permittivity. The principal indices are listed lowest first, and the birefringence is their spread.", "Tensors have x along a and y in the plane of a and b, and a Born tensor is that of the atom at its site's listed position, with a row for each direction of the field. An element's sites are numbered in the structure's order.", "The listed frequencies are harmonic, at Γ and transverse, with each degenerate set given once. Stability away from Γ wasn't calculated.", "The remaining notes are on the crystal's structure and ground state.", "Pr is calculated as trivalent, with its 4f electrons held in the core, so their moment and levels are left out. Its PAW file is pslibrary's, regenerated with an added f projector that was set by agreement with VASP.", "r²SCAN+rVV10 can choose the wrong magnetic order, or give one to a crystal that really has none."], "caution": "Some of these results are doubtful; see the notes after them.", "values": {"static_permittivity": 10.2, "electronic_permittivity": 6.75, "ionic_permittivity": 3.43, "refractive_index": 2.6, "principal_refractive_indices": [2.221, 2.755, 2.781], "birefringence": 0.56, "reflectance_below_the_gap": 0.197, "electronic_polarisability_Å3_per_formula_unit": 34.2, "static_permittivity_tensor": [[10.2, 0, -1.31], [0, 11.8, 0], [-1.31, 0, 8.6]], "electronic_permittivity_tensor": [[7.12, 0, -1.02], [0, 7.74, 0], [-1.02, 0, 5.41]], "born_charges_e": [{"site": "Pr1", "mean": 3.09, "tensor": [[2.56, 0, -0.34], [0, 3.7, 0], [-0.39, 0, 2.99]]}, {"site": "Pr2", "mean": 3.09, "tensor": [[2.71, 0, -0.13], [0, 3.56, 0], [-0.2, 0, 2.99]]}, {"site": "Br1", "mean": -1.08, "tensor": [[-0.66, 0, 0.06], [0, -1.65, 0], [-0.02, 0, -0.92]]}, {"site": "Br2", "mean": -1.42, "tensor": [[-2.13, 0, -0.75], [0, -1.47, 0], [-0.2, 0, -0.64]]}, {"site": "Br3", "mean": -1.09, "tensor": [[-0.89, 0, -0.01], [0, -1.59, 0], [0.03, 0, -0.78]]}, {"site": "Br4", "mean": -1.29, "tensor": [[-0.86, 0, 0.56], [0, -1.25, 0], [0.44, 0, -1.75]]}, {"site": "Br5", "mean": -1.31, "tensor": [[-0.73, 0, 0.62], [0, -1.3, 0], [0.34, 0, -1.9]]}], "infrared_active_frequencies_cm-1": [45, 50, 67, 82, 99, 101, 107, 112, 115, 123, 138, 143, 147, 149, 153, 160, 176, 179], "permittivity_that_each_adds": [0.41, 0.1, 0.18, 0.01, 0.0, 0.21, 0.04, 0.05, 0.03, 0.04, 0.82, 0.37, 0.34, 0.24, 0.27, 0.09, 0.19, 0.03], "other_optical_frequencies_cm-1": [33, 43, 53, 66, 67, 74, 87, 98, 112, 114, 119, 121, 126, 142, 144, 146, 150, 154, 159, 166, 182], "highest_polar_longitudinal_frequency_cm-1": 190}, "structure": {"cell": {"a": 7.809, "b": 4.186, "c": 13.334, "beta": 91.17}, "sites": [["Pr", "2e", 0.0754, 0.25, 0.3404], ["Pr", "2e", 0.576, 0.25, 0.8387], ["Br", "2e", 0.149, 0.25, 0.1187], ["Br", "2e", 0.1711, 0.25, 0.7291], ["Br", "2e", 0.4568, 0.25, 0.3236], ["Br", "2e", 0.6509, 0.25, 0.0695], ["Br", "2e", 0.8072, 0.25, 0.51]], "relaxed_in": "r²SCAN+rVV10", "starting_structure": "a calculated one from the Materials Project"}, "ground_state": {"method": "r²SCAN+rVV10", "program": "our DFT code", "energy_above_hull_meV_per_atom": 0, "magnetic_order_without_4f_moments": "antiferromagnetic", "kind_of_order_is_decided_in_this_method": false}, "notes_on_the_results": {"notes": ["Perturbation theory here doesn't take r²SCAN with spin, so the electronic permittivity is PBEsol's, on the same structure. HSE06 gave no electronic permittivity. The response to a field didn't converge with the k-points of our usual mesh, and no finer one was run. So PBEsol stood in for HSE06. In our tests PBEsol+U's value was 8 to 34% above HSE06's in seven magnets, and 81% in one with a narrow gap, so it doesn't compare well with another crystal's in HSE06.", "Of the 3.43 that the ions add to the mean permittivity, 0.82 comes from the vibration at 138 cm⁻¹ (kinetic energy 53% Br and 47% Pr), 0.41 from that at 45 cm⁻¹ (58% Br and 42% Pr) and 0.37 from that at 143 cm⁻¹ (68% Br and 32% Pr). The polar vibrations' mean frequency, weighted by what each adds and taken over inverse squares, is 89 cm⁻¹.", "The lowest optical vibration's kinetic energy is 52% Br and 48% Pr, and the highest one's 55% Pr and 45% Br.", "With so narrow a gap the electronic permittivity can be far off.", "The structure's symmetry forbids piezoelectricity.", "For comparison, the crystal was relaxed again and calculated wholly in PBEsol, without dispersion forces. Its volume there is 1.6% smaller. Its gap on the k-mesh is then 0.19 eV. That gives a mean electronic permittivity of 6.89 and a static one of 10.3, with the lowest vibration at 30 cm⁻¹. That relaxation, and any run in PBEsol with phonons or Berry phases, count in this record's times, but not in its values.", "The remaining notes are on the crystal's structure and ground state.", "The magnetic order is undecided, since the lowest states are too close to rank with confidence.", "The gap depends on the order: in r²SCAN+rVV10 and on the same k-points, another state, with a net moment of 1.0 μB per formula unit, has a gap that is 0.24 eV narrower.", "Where a spin is spread over several atoms, as here, the gap in r²SCAN+rVV10 was typically about half of HSE06's in our tests."]}, "run_times": {"this_property": ["Our DFT code, r²SCAN+rVV10 finite-difference Γ-point phonons with their ground state (28 atoms, 48 k-points, spin-polarised): 1.8 h on 16 vCPUs (AMD EPYC).", "Our DFT code, r²SCAN+rVV10 single point with Berry-phase polarisation, 29 runs (28 atoms, 81 k-points, spin-polarised): 25 s to 4.3 min each on 16 vCPUs, summing to 47 min.", "Our DFT code, HSE06 single point (28 atoms, 18 k-points, spin-polarised): 19 min on 16 vCPUs (AMD EPYC).", "Our DFT code, HSE06 DFPT permittivity and Born charges with their ground state (28 atoms, 18 k-points, spin-polarised): 4.5 h on 32 vCPUs (AMD EPYC).", "Our DFT code, PBEsol single point, 4 runs (28 atoms, spin-polarised): from 20 s (18 k-points) to 67 s (96 k-points) on 16 vCPUs (AMD EPYC), summing to 2.5 min.", "Our DFT code, PBEsol single point with band energies, 4 runs (28 atoms, 48 k-points, spin-polarised): from 59 s (bands at 33 k-points) to 97 s (bands at 64 k-points) on 16 vCPUs (AMD EPYC), summing to 4.8 min.", "Our DFT code, PBEsol DFPT permittivity and Born charges with their ground state (28 atoms, 48 k-points, 768-point k-mesh for the field's response in a reduced basis, spin-polarised): 16 min on 32 vCPUs (Intel Xeon).", "Our DFT code, PBEsol relaxation (28 atoms, 32 k-points, spin-polarised, 6 steps): 2.5 min on 16 vCPUs (AMD EPYC).", "Our DFT code, PBEsol DFPT Γ-point phonons, permittivity and Born charges with their ground state (28 atoms, 48 k-points, 768-point k-mesh for the field's response in a reduced basis, spin-polarised): 41 min on 32 vCPUs (Intel Xeon).", "Together these used 223 vCPU-hours."]}}